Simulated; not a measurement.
{"property": "XPS core-level shifts at a defect", "host": "β-Ga₂O₃", "formula": "Ga2O3", "space_group": "C2/m", "defect": "C on a site of O next to a vacancy of O", "symbol": "C_O–v_O(0)", "charge": 0, "series": ["Core-level shifts of C in β-Ga₂O₃", "Core-level shifts of the host's atoms around a guest on a site of O next to a vacancy of O in β-Ga₂O₃"], "method": "Every value is calculated by DFT, and not measured, in the plane-wave PAW program VASP 6.6.1. The cell has 170 sites, on a lattice from r²SCAN in our DFT code, with one mean-value k-point, a cutoff of 410 eV, a finer grid for the density than usual and the PAW files C, Ga_d_GW and O. The start is the lowest state of this charge in an earlier search of many sites, shapes and spins, in r²SCAN and HSE06. Its relaxation is in the meta-GGA r²SCAN, as a closed shell. That state's bonds, charges and core levels are used to choose at most three atoms, within 5.5 Å of the defect. On that structure, r²SCAN, the screened hybrid HSE06 and the GGA PBEsol give each one's binding energy as the difference of two total energies (ΔSCF), without and with a whole core hole. Its electron leaves the cell, the valence electrons relax, and the atoms and the other core electrons are held. The hole has no spin, and there is no spin–orbit coupling. Such an energy holds a constant of the PAW file, so only its shift is given, from a reference in the same supercell. Our own code aligns each cell with the perfect one by its far atoms' core levels, and takes out the potential of a charged defect's images, as Kumagai and Oba's point charges (Phys. Rev. B 89, 195205) in the crystal's calculated static permittivity. Bader charges are from critic2, with the smooth valence density summed in the whole density's basins, so they can differ from all-electron ones. The warm-ups start from neutral atoms' density, which in a charged cell draws a harmless warning from VASP's mixer (BRMIX).", "definitions": "A positive shift is to a higher binding energy. It's that between two peaks of one sample, with one Fermi level, in the limit of few defects. A defect that moves the Fermi level also moves all the peaks together, which isn't counted. A charged defect's own potential is counted, with no screening by free carriers or by a nearby defect of the other sign. The initial-state part is from the Kohn–Sham core level in the ground state, and the screening part is the rest, which is negative where the electrons screen the hole better than at the reference. The final state is the one that an SCF with a closed shell reached, and there are no satellites, widths or intensities. Few atoms lie beside a dilute defect, so a shift doesn't show that its peak could be seen. A small v is a vacancy.", "lab_check": "This method missed its lab check, whose mark was a mean miss of 25%. On 36 shifts of a host's atom with one or two known bonds changed, r²SCAN's mean miss was 0.63 eV, or 56% of the measured shifts' mean size (59% in HSE06 and 52% in PBEsol). Of the 34 that were measured at 0.3 eV or more, it gave 33 the right sign and 1 almost no shift, but it gave the smaller shift of Si–H in silicon the wrong sign. All are lines of O, C, Si, Ge or As, so no metal's line was checked, and none was measured at a lone defect in a bulk crystal. They are of the same bond at a surface, at an interface or in a film, where its strain, screening and charge differ. Our shift was too large in 13 of the 14 where our defect was charged (mostly O–H), and too small in 15 of the 22 where it was neutral. On 6 shifts between two forms of a guest, mostly in heavily doped or implanted samples, r²SCAN's mean miss was 2.55 eV (89%), with every sign right. Most of that miss is from two shifts in SiO₂ between forms of opposite charge, which it made about 2.5 times too large.", "known_error": "In our tests in r²SCAN, a cell about twice as large moved 35 shifts at 16 charged defects by a mean 0.02 eV (1.5% of their mean size) and at most 0.08, and 12 shifts at 6 neutral ones by a mean 0.04 eV (6%) and at most 0.15, at a deep defect in silicon. A cutoff of 600 eV with harder PAW files for the light elements moved 20 shifts by a mean 0.01 eV (0.7%). Like atoms' core levels in the perfect cells differ by up to 0.04 eV, and mostly by under 0.01, so a shift of under 0.1 eV means little. Searching 61 defects again, with three times the random moves, found a lower state at 7 of their 183 stable charges (4%).", "lines": [{"line": "C 1s", "atom": "C2", "which": "the defect's own C", "neighbours_in_r²SCAN": "4 Ga at 1.92 to 1.96 Å", "Bader_charge_in_r²SCAN_e": -1.48, "against": "the line of C_i(+4) in the same crystal", "note": "With the hole in the reference the lowest empty level lies only 0.03 eV in r²SCAN above the highest filled one, at this k-point, and the far atoms feel only part of the charge that they do of a hole in the perfect crystal (50% in r²SCAN). So some charge may have fallen towards that hole, or another final state may lie close by, and this shift is less sure.", "shift_eV": {"r²SCAN": -10.56, "HSE06": -11.08}, "no_value": {"PBEsol": "Its reference gave no value. With the core hole, the far atoms feel about half of the usual charge or less, by a rough test of ours. So unless a filled defect level is only polarised, the valence band may have given the defect much of an electron, leaving a hole spread over the cell, whose energy this cell can't give."}, "agreement_between_methods": "The two methods agree on the sign. They span 0.52 eV, or 5% of their mean size.", "parts_in_r²SCAN_eV": {"initial_state": -9.28, "screening": -1.28}, "alignment_and_images_included_in_r²SCAN_eV": -1.24, "reference_sites_in_r²SCAN": [{"neighbours": "3 O at 1.29 to 1.30 Å", "Bader_charge_e": 2.3}]}, {"line": "Ga 2p", "atom": "Ga6", "which": "the Ga whose bonds the defect changes most, or one of several such, which is on or near a site of its own, 1.9 Å from the nearest part of the defect", "neighbours_in_r²SCAN": "1 C at 1.92 Å and 4 O at 1.93 to 2.15 Å", "Bader_charge_in_r²SCAN_e": 1.71, "against": "the line of Ga on the same kind of site in the perfect crystal", "shift_eV": {"r²SCAN": -0.56, "HSE06": -0.6, "PBEsol": -0.47}, "shift_from_the_mean_line_of_all_its_sites_eV": {"r²SCAN": -0.61, "HSE06": -0.64, "PBEsol": -0.54}, "agreement_between_methods": "The three methods agree on the sign. They span 0.13 eV, or 24% of their mean size.", "parts_in_r²SCAN_eV": {"initial_state": -0.22, "screening": -0.34}, "alignment_and_images_included_in_r²SCAN_eV": -0.03, "reference_sites_in_r²SCAN": [{"share": 0.5, "neighbours": "4 O at 1.84 to 1.87 Å", "Bader_charge_e": 1.91, "shift_from_the_mean_eV": 0.04}, {"is_this_atom's": true, "share": 0.5, "neighbours": "6 O at 1.94 to 2.08 Å", "Bader_charge_e": 2.0, "shift_from_the_mean_eV": -0.04}]}, {"line": "O 1s", "atom": "O15", "which": "the O whose bonds the defect changes most, or one of several such, which is on or near a site of its own, 2.7 Å from the nearest part of the defect", "neighbours_in_r²SCAN": "4 Ga at 1.82 to 2.23 Å", "Bader_charge_in_r²SCAN_e": -1.32, "against": "the line of O on the same kind of site in the perfect crystal", "shift_eV": {"r²SCAN": -0.84, "HSE06": -0.86, "PBEsol": -0.79}, "shift_from_the_mean_line_of_all_its_sites_eV": {"r²SCAN": -0.73, "HSE06": -0.76, "PBEsol": -0.68}, "agreement_between_methods": "The three methods agree on the sign. They span 0.07 eV, or 8% of their mean size.", "parts_in_r²SCAN_eV": {"initial_state": -0.78, "screening": -0.06}, "alignment_and_images_included_in_r²SCAN_eV": -0.03, "reference_sites_in_r²SCAN": [{"is_this_atom's": true, "share": 0.33, "neighbours": "4 Ga at 1.87 to 2.08 Å", "Bader_charge_e": -1.31, "shift_from_the_mean_eV": 0.1}, {"share": 0.33, "neighbours": "3 Ga at 1.84 to 1.94 Å", "Bader_charge_e": -1.3, "shift_from_the_mean_eV": 0.12}, {"share": 0.33, "neighbours": "3 Ga at 1.84 to 1.94 Å", "Bader_charge_e": -1.3, "shift_from_the_mean_eV": -0.22}]}], "structure_in_r²SCAN": {"shape": "One Ga lies between the sites, with 4 O at 1.81 to 2.32 Å. One C lies on a 4-fold site of O, with 4 Ga at 1.92 to 1.96 Å. A 4-fold site of Ga is empty, 1.10 Å from the Ga and 4.14 Å from the C. A 3-fold site of O is empty, 2.93 Å from the Ga and 2.40 Å from the C. The two empty sites are 1.83 Å apart. Those two atoms are 5.17 Å apart. The empty site of Ga is of kind 1 of 2, which has 4 O at 1.84 to 1.87 Å in the perfect crystal. The empty site of O is of kind 3 of 3, which has 3 Ga at 1.84 to 1.94 Å in the perfect crystal. The site of O that holds C is of kind 1 of 3, which has 4 Ga at 1.87 to 2.07 Å in the perfect crystal.", "largest_force_eV_per_Å": 0.02, "triplet_above_the_closed_shell_at_this_structure_and_k_point_eV": 2.55, "nearest_and_most_shifted_atoms": {"columns": "atom, x, y and z (Å from the defect's middle), Bader charge (e), and initial-state shift (eV; C 1s, Ga 2p and O 1s) from its own site in the perfect crystal, or for one of the defect's own atoms from its reference", "rows": ["Ga1 0.435 0.020 2.242 +1.91 +0.89", "C2 -0.006 -0.010 -2.914 -1.48 -9.28", "O3 1.070 1.502 1.419 -1.29 +0.25", "O4 1.057 -1.487 1.443 -1.28 +0.27", "O5 -1.348 -0.013 2.613 -1.31 +0.18", "Ga6 0.001 -1.639 -1.896 +1.71 -0.22", "Ga7 -0.016 1.638 -1.917 +1.71 -0.24", "Ga8 1.339 -0.008 -4.295 +1.68 -0.53", "Ga9 -1.759 -0.006 -3.795 +1.80 -0.52", "O10 0.441 1.390 4.117 -1.31 +0.61", "O11 0.443 -1.438 4.162 -1.31 +0.53", "O12 2.653 0.000 3.200 -1.33 +0.22", "Ga13 1.544 -0.017 4.710 +1.87 +0.54", "O14 -2.093 -1.689 -2.371 -1.32 -0.71", "O15 -2.085 1.698 -2.386 -1.32 -0.78", "O16 1.875 -1.569 -1.298 -1.30 -0.25"]}, "references": {"C_i(+4)": "One C lies between the sites, with 3 O at 1.29 to 1.30 Å. Of the host's other atoms, these have drawn apart: Ga–O from 1.94 to 2.81 Å and Ga–O from 1.94 to 2.80 Å."}, "primitive_cell_Å": ["0.0000 3.0398 0.0000", "-1.3888 0.0000 5.6410", "6.1283 -1.5199 0.0022"], "supercell_matrix": [[-2, -2, -1], [-4, 1, 0], [1, -1, -2]], "nearest_image_Å": 12.6}, "run_times": ["r²SCAN relaxation in VASP, with core levels and a triplet's single point, 2 runs (169 to 171 atoms): 2,689 to 2,735 s each on 16 vCPUs (AMD EPYC).", "r²SCAN relaxation of the perfect cell in VASP, with core levels (170 atoms): 1,010 s on 16 vCPUs (AMD EPYC).", "r²SCAN single point in VASP, and its Bader charges in critic2, 3 runs (169 to 171 atoms): 548 to 634 s each on 16 vCPUs (AMD EPYC).", "r²SCAN single points without a core hole and with each, in VASP, from a semilocal warm-up, 4 runs (169 to 171 atoms): 1,488 to 2,211 s each on 16 vCPUs (AMD EPYC).", "HSE06 single point without a core hole, in VASP, from a semilocal warm-up, 3 runs (169 to 171 atoms): 1,818 to 3,173 s each on 16 vCPUs (AMD EPYC, Intel Xeon).", "HSE06 single point with a core hole, in VASP, from a semilocal warm-up, 9 runs (169 to 171 atoms): 2,048 to 4,410 s each on 16 vCPUs (AMD EPYC, Intel Xeon).", "PBEsol single points without a core hole and with each, in VASP, from a semilocal warm-up, 4 runs (169 to 171 atoms): 679 to 1,605 s each on 16 vCPUs (AMD EPYC, Intel Xeon).", "PBEsol single point without a core hole, in VASP, from a semilocal warm-up (170 atoms): 371 s on 16 vCPUs (AMD EPYC)."]}